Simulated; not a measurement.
{"formula": "MgHf2Zr", "space_group": "P4/mmm", "property": "orbital make-up of the electronic states", "method": {"name": "r²SCAN, with Löwdin's projections of the states", "program": "our DFT code", "known_error": "In our tests on 61 crystals, our DFT code and VASP agreed within 0.05 eV on a centre and 1 point on a share nine times in ten, but another choice of orbitals often changes a share by 10 to 60% of itself, and typically moves a centre by 0.1 eV, or by 0.3 for an early metal's d and 0.7 for a metal's p."}, "notes": ["Our DFT code projects the states on free atoms' orbitals, made orthogonal by Löwdin's method, and our own script averages over energy, so counts and shares are approximate.", "A shell's centre is the mean energy of the middle 80% of its filled states, over all its element's atoms, and its marks are the means around their 10% and 90% points. Its count includes its share of the bonds, so a formally empty shell has one too.", "Energies are from the Fermi level, and states are counted down to −17 eV. A shell may have gaps between its marks, so its centre is a mean and needn't be a level. Weight in a distant band can pull a mark far out, and the centre too.", "Densities of states are of both spins, and are converged to about 5%, except beside narrow peaks and in dips. Those at the Fermi level are averaged over about 0.1 eV, so beside a steep edge they take in its tail.", "The rest of the states lies in shells that aren't named, such as most elements' outer s, or in no orbital, as between the atoms. Most metals' empty p shells aren't projected on, so their neighbours' counts and shares take in part of that weight.", "These states are calculated without spin–orbit coupling, which would split Hf 5d."], "values": {"filled_shells": {"Hf 5d": {"electrons_per_atom": 3.2, "centre_eV": -1.43, "lower_mark_eV": -3.0, "upper_mark_eV": -0.3}, "Zr 4d": {"electrons_per_atom": 3.1, "centre_eV": -1.64, "lower_mark_eV": -3.0, "upper_mark_eV": -0.4}}, "states_at_the_fermi_level_per_eV_per_atom": 0.97, "mean_states_per_eV_per_atom_in_ranges_from_the_fermi_level": {"−1.5 to 0 eV": 0.97, "−0.3 to 0 eV": 0.94, "0 to 0.3 eV": 0.83, "0 to 1.5 eV": 1.0}, "shares_at_the_fermi_level_percent": {"Hf 5d": 61, "Zr 4d": 15, "the rest": 24}, "states_at_the_fermi_level_per_eV_per_atom_of_its_element": {"Hf 5d": 1.17, "Zr 4d": 0.59}}, "structure": {"cell": {"a": 3.137, "c": 9.158}, "sites": [["Mg", "1a", 0, 0, 0], ["Hf", "2h", 0.5, 0.5, 0.2567], ["Zr", "1b", 0, 0, 0.5]], "relaxed_in": "r²SCAN", "starting_structure": "a calculated one from the Alexandria database"}, "ground_state": {"method": "r²SCAN", "program": "our DFT code", "energy_above_hull_meV_per_atom": 93, "magnetic_order": "none"}, "notes_on_the_results": {"notes": ["Within 1.5 eV of the Fermi level the density of states, per eV and atom and averaged over about 0.1 eV, is highest (1.59) at +0.80 eV. Within 1.5 eV of the Fermi level it is lowest (0.60) at +0.35 eV."]}, "run_times": {"this_property": ["Our DFT code, r²SCAN single point with density of states (4 atoms, 484 k-points, 3,087-point k-mesh for the density of states): 47 s on 4 vCPUs (Intel Xeon)."]}}